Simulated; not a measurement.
{"formula": "Zr5C4O", "space_group": "Immm", "property": "optical response and colour of a metal", "method": {"name": "r²SCAN", "program": "dft", "known_error": "In our tests on 21 metals, its reflectance near 633 nm missed the measured one by 4 percentage points in the median, but by 19 to 28 in copper, TiN and AuAl₂, and in an earlier test by 38 in VN."}, "notes": ["The spectrum is that of independent particles, without local fields or spin–orbit coupling. The free electrons' damping isn't calculated, but taken as 0.1 eV. The transitions between bands are smeared by 0.1 eV, and their lifetimes, which would smooth peaks and dips, are left out.", "A reflectance is a flat surface's at normal incidence, and the colour is that of its mirror reflection in daylight. They and ε are means over polarisations. The film is free-standing and has that mean ε, and the sunlight is AM1.5G. The sphere is far smaller than the wavelength, and a value for a range is a mean over photon energy. The dip is the lowest clear local minimum from 390 to 750 nm, and its place is only rough.", "The lowest plasmon is taken as the first energy at which ε₁ rises through zero with an ε₂ under 2, or under 5 if that zero is sharp. The strongest peak of energy loss can lie far higher. Over 8 eV ε₁ often grazes zero, so the plasmon can be many eV wide, and another zero could have counted. Its energy hasn't been tested against measurement."], "structure": {"cell": {"a": 3.322, "b": 4.671, "c": 16.646}, "sites": [["Zr", "2a", 0, 0, 0], ["Zr", "4i", 0, 0, 0.2], ["Zr", "4i", 0, 0, 0.3933], ["C", "4j", 0.5, 0, 0.0973], ["C", "4j", 0.5, 0, 0.3028], ["O", "2d", 0.5, 0, 0.5]], "relaxed_in": "r²SCAN", "starting_structure": "a calculated one from the Alexandria database"}, "values": {"unscreened_plasma_energy_of_free_electrons_eV": 4.48, "least_unscreened_plasma_energy_over_polarisations_eV": 2.93, "polarisation_of_plasmon_and_onset": "along b", "lowest_plasmon_eV": 16.38, "interband_onset_eV": null, "reflectance_percent": {"450 nm": 36, "550 nm": 26, "633 nm": 26, "650 nm": 28}, "permittivity_at_633_nm": {"ε1": 2.5, "ε2": 5.7}, "dip_in_reflectance": {"wavelength_nm": 590, "reflectance_percent": 25}, "interband_ε2": {"0.5 eV": 34, "0.75 eV": 22, "1 eV": 17, "1.25 eV": 12, "1.5 eV": 8.4, "2 eV": 5.3, "3 eV": 10, "5 eV": 9.8}, "colour_CIELAB": {"L*": 59, "a*": 2, "b*": -12, "C*": 12}, "sunlight_absorbed_by_an_opaque_piece_percent": 52, "daylight_through_a_10_nm_film_percent": 55, "width_of_hyperbolic_range_eV": 0.0, "absorption_of_a_small_sphere_in_water_um2_per_um3": {"400 to 700 nm": 14, "700 to 1350 nm": 13}, "mean_interband_ε2_from_800_to_2500_nm": 17}, "ground_state": {"method": "r²SCAN", "program": "dft", "energy_above_hull_meV_per_atom": 13, "magnetic_order": "none"}, "notes_on_the_results": {"notes": ["The free electrons' plasma energy is 4.48 eV (4.5 along a, 5.6 along b and 2.9 along c). The plasmon is given for light polarised along b, where the crystal conducts best. That polarisation's ε₁ first rises through zero at 1.81 eV, but with an ε₂ of 4.5 that is too damped to count as a plasmon. With such a loss a zero counts only if its width is under a fifth of its energy, and this one's width is 0.57 eV. The lowest zero that is sharp, or has little loss, is the plasmon at 16.38 eV.", "Up to 8 eV, the mean ε₂ of the transitions between bands has a local peak of 10 at 3.6 eV. For light polarised along b, the ε₂ of the transitions between bands is already over 1 at 0.3 eV, the lowest energy that is looked at, so no onset is given. A clear window, in which it stays under 1 just above the plasmon, is looked for only where the plasmon lies under 5 eV.", "At 633 nm, by axis, ε is 2.6 + 5.9i along a, 2.3 + 3.9i along b and 2.7 + 7.3i along c. Depending on the polarisation, it reflects 27% along a, 20% along b and 31% along c, a contrast of 11 points.", "Between 0.5 and 5 eV, a small sphere of it in water absorbs with its most prominent peak at 1.67 eV, where its cross-section for each volume is 24 μm² per μm³ and ε is −2.1 + 5.4i for the polarisation that absorbs most. By 5 eV that cross-section has risen further, to 38. The sphere's plasmon needs ε₁ near −3.5 and a small ε₂.", "From 7.35 eV to 8 eV, the highest that is looked at, ε₁ is negative for one polarisation and positive for another, and that is the widest of several such stretches. But to count as hyperbolic it has to be larger in size than ε₂ in both, and no such range is 0.05 eV wide. Within that stretch it comes nearest at 7.88 eV, where ε is −0.62 + 7.1i along a, 0.54 + 6.3i along b and −0.11 + 7.4i along c."]}, "run_times": {"this_property": ["r²SCAN single point with independent-particle optics (10 atoms, 480 k-points, 67 empty bands): 60 min on 4 vCPUs (AMD EPYC)."]}}